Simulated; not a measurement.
{"series": "Loss of Cl from NClZ2 as a radical, in the gas", "what_changes": "the ligand Z, which stays", "about": "These values are gathered from the members' own records, and the series may have further members that aren't given here. A pair of members is compared in the methods that have both. The methods disagree on it if two put it in opposite orders, each by more than any stated margin, and it's otherwise too close to tell if one is within that margin. Signs are counted likewise. A percentage is null where the mean size is within the margin. Agreement between methods doesn't show that they're right.", "quantities": [{"quantity": "the reaction's enthalpy at 298 K, in kJ/mol", "methods_and_checks": ["Single points, in Gaussian bases, on PBE0-D3(BJ) structures, with shared vibrational and spin–orbit terms. CCSD(T) is in a triple-zeta basis, with MP2's correction to quadruple zeta. A member may never have been made. The check that follows covers only the members that are marked as within it. On 36 measured main-group bond enthalpies (nearly all to H, halogens or alkyls, and none of them to Ga or In), ωB97M-V is off by a mean of 10 kJ/mol (3.1%), and passes the marks that were set beforehand."], "members": [{"member": "NH2Cl (Z = H)", "ωB97M-V": 258.9, "PBE0-D3(BJ)": 254.2, "r²SCAN-D4": 243.4, "ωB97M(2)": 255.5, "CCSD(T)": 246.8}, {"member": "NF2Cl (Z = F)", "ωB97M-V": 149.5, "PBE0-D3(BJ)": 141.2, "r²SCAN-D4": 144.3, "ωB97M(2)": 144.2, "CCSD(T)": 144.1}, {"member": "NCl3 (Z = Cl)", "ωB97M-V": 146.8, "PBE0-D3(BJ)": 135.3, "r²SCAN-D4": 129.8, "ωB97M(2)": 146.4, "CCSD(T)": 143.5}], "agreement": {"margin": 4.0, "all methods": {"on_each_member's_sign": {"agree": 3, "disagree": 0}, "on_each_pair's_order": {"agree": 2, "disagree": 0, "too_close_to_tell": 1}}, "PBE0-D3(BJ) against ωB97M-V": {"on_each_member's_sign": {"agree": 3, "disagree": 0}, "on_each_pair's_order": {"agree": 2, "disagree": 0, "too_close_to_tell": 1}, "mean_difference": -8.17, "mean_absolute_difference_as_percent_of_the_mean_size": 4.4, "mean_absolute_difference_in_changes_between_members_as_percent_of_their_mean_size": 6.1}, "r²SCAN-D4 against ωB97M-V": {"on_each_member's_sign": {"agree": 3, "disagree": 0}, "on_each_pair's_order": {"agree": 2, "disagree": 0, "too_close_to_tell": 1}, "mean_difference": -12.6, "mean_absolute_difference_as_percent_of_the_mean_size": 6.8, "mean_absolute_difference_in_changes_between_members_as_percent_of_their_mean_size": 10.5}, "ωB97M(2) against ωB97M-V": {"on_each_member's_sign": {"agree": 3, "disagree": 0}, "on_each_pair's_order": {"agree": 2, "disagree": 0, "too_close_to_tell": 1}, "mean_difference": -3.03, "mean_absolute_difference_as_percent_of_the_mean_size": 1.6, "mean_absolute_difference_in_changes_between_members_as_percent_of_their_mean_size": 4.4}, "CCSD(T) against ωB97M-V": {"on_each_member's_sign": {"agree": 3, "disagree": 0}, "on_each_pair's_order": {"agree": 2, "disagree": 0, "too_close_to_tell": 1}, "mean_difference": -6.93, "mean_absolute_difference_as_percent_of_the_mean_size": 3.7, "mean_absolute_difference_in_changes_between_members_as_percent_of_their_mean_size": 7.9}}}, {"quantity": "the length of the bond that breaks, in Å", "methods_and_checks": ["Relaxed in PBE0-D3(BJ), in the DFT code. On 33 measured gas-phase bond lengths, PBE0-D3(BJ) is off by a mean of 0.009 Å (0.5%), and passes the marks that were set beforehand."], "members": [{"member": "NH2Cl (Z = H)", "PBE0-D3(BJ)": 1.734}, {"member": "NF2Cl (Z = F)", "PBE0-D3(BJ)": 1.753}, {"member": "NCl3 (Z = Cl)", "PBE0-D3(BJ)": 1.745}]}]}